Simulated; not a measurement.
{"fragment": "RuF3", "formula": "RuF3", "face": "Ru(0001)", "about": "Part of a network of reactions for the thermal atomic layer deposition of Ru on itself. The slab was cut from the crystal at rev-vdW-DF2's lattice (a = 2.711, c = 4.276 Å), and is 6.4 Å thick, with its lowest 50% of atoms held. In rev-vdW-DF2's tests of this slab with Cl, CO and an adatom, a finer k-mesh than the energies' moved an energy of adsorption by up to 0.01 eV (0.5%), a wider cell (where the site was the same) by 0.01 eV (0.6%), and more held layers by 0.07 eV (3.3%), where the percentages are of those energies' mean size.", "method": "Plane-wave PAW DFT. rev-vdW-DF2 made the structures and vibrations, from starts that learned potentials proposed, and r²SCAN+rVV10, optB88-vdW and RPBE are single points on those structures. optB88-vdW is close kin to rev-vdW-DF2, so their agreement shows little, and RPBE has no dispersion, so it binds large fragments too weakly. A star marks what is adsorbed. Each fragment is alone in its cell on a clean face, where a film that grows is crowded and rough. Energies are electronic, with no zero-point energy unless they say so. The slab is Ru64, with its lowest 32 atoms held, in a cell of 1.02 nm² by 22.5 Å, with a dipole correction. Its k-mesh is 2×2 shifted for structures and 3×3 shifted for energies, which are extrapolated from a Gaussian smearing of 0.2 eV. Each energy had a search for lower electronic states. rev-vdW-DF2's also tested for a magnet, and the other methods have spin only where it found one. Free molecules and solids were relaxed in rev-vdW-DF2 too, in cells and meshes of their own, and each method has one cutoff for them and the slab. Atoms count as bonded within 1.22 times the sum of their covalent radii plus 0.1 Å, and hollows of different stacking aren't told apart. Wavenumbers are with the slab held still, so by the reduced mass the stretch of a bond to one of its atoms is too low, by up to about half where that atom is much the lighter.", "search": "The learned potential PET-MAD relaxed 112 starts, which were made by docking it at random sites. It then tried 64 changes to the lowest. Another learned potential relaxed 144 more starts. DFT relaxed 2 of the proposed structures.", "known_errors": ["Against 9 binding energies of H, O and small molecules on Ru, Rh and Ir, derived from measurements, the mean absolute error was 0.33 eV (29% of the mean size) in rev-vdW-DF2, 0.49 (43%) in r²SCAN+rVV10, 0.33 (29%) in optB88-vdW and 0.29 (25%) in RPBE. In rev-vdW-DF2, all of them were too strong. RPBE's error is mostly that of NH₃ and two alkanes, which it binds too weakly or not at all. In rev-vdW-DF2, 7 differences between them of over 0.2 eV (0.61 on average) were 25% off, and 100% had the right sign. So rev-vdW-DF2 missed our pass mark (0.2 eV and 25%, with differences under 50% off and 85% right in sign). Trends between faces are barely tested. No measured case had a halogen, a precursor or a large ligand, or was on Mo or a compound.", "In all 26 whole reactions that were checked against tabulated enthalpies (of metal halides, carbonyls and RuO₄), all four methods put the way from the gaseous precursor to the film too far uphill, by a mean 1.6 to 1.9 eV a molecule (47% to 57% of the mean size). Their spread doesn't show this error, and how it's shared among the steps is unknown.", "A random 75 early fragments were searched again, about three times as hard and from another seed. In rev-vdW-DF2 that found a state over 0.1 eV lower (3% of a mean formation energy) in 6 of them, by at most 0.8 eV. The larger ones among them had had about 50 to 65 starts on PET-MAD, where later ones have 112."], "first_starts_that_became_something_else_on_PET-MAD": {"RuF2* + F*": 28, "RuF* + 2 F*": 1}, "adsorption_energy_eV": {"reaction": "RuF3(g) → RuF3*", "unpaired_electrons_in_the_gas": 3, "rev-vdW-DF2": -4.57, "r²SCAN+rVV10": -4.55, "optB88-vdW": -4.53, "RPBE": -3.2, "range": "1.37 eV, 33% of their mean size (0.04 eV without RPBE)", "signs": "agree"}, "formation_energy_eV": {"reaction": "Ru(solid) + 3 HF(g) → RuF3* + 1.5 H2(g)", "rev-vdW-DF2": -0.13, "r²SCAN+rVV10": -0.53, "optB88-vdW": -0.42, "RPBE": 0.57, "range": "1.10 eV, 267% of their mean size (0.40 eV without RPBE)", "signs": "differ, but only by RPBE's"}, "desorption": {"about": "Whole, by detailed balance with an ideal gas, assuming that every collision sticks with no barrier, on 15 sites a nm². It may react sooner. The adsorbate's atoms vibrate harmonically on a rigid slab, with imaginary modes and those under 50 cm⁻¹ raised to that, which understates the entropy of what is loosely bound.", "°C": [200, 300, 400], "rev-vdW-DF2_zero_point_change_on_adsorbing_eV": 0.05, "free_energy_of_adsorption_at_10_Pa_eV": {"rev-vdW-DF2": [-3.04, -2.74, -2.44], "r²SCAN+rVV10": [-3.03, -2.72, -2.42], "optB88-vdW": [-3.0, -2.7, -2.4], "RPBE": [-1.68, -1.38, -1.08]}, "log10_rate_constant_per_s": {"rev-vdW-DF2": [-28.6, -20.3, -14.5], "r²SCAN+rVV10": [-28.4, -20.2, -14.4], "optB88-vdW": [-28.2, -20.0, -14.2], "RPBE": [-14.1, -8.4, -4.3], "range": [14.5, 11.9, 10.2], "range_without_RPBE": [0.4, 0.3, 0.3]}}, "in_rev-vdW-DF2": {"bonded": "Ru to 3 Ru; F to 1 Ru (×2)", "bonds_to_the_slab_Å": {"Ru1–Ru(s)": [2.4, 2.4, 2.78], "F2–Ru(s)": [2.09], "F3–Ru(s)": [2.1]}, "own_bonds_Å": {"Ru1–F2": 2.09, "Ru1–F3": 2.0, "Ru1–F4": 1.88}, "bader_charge_e": -0.82, "bader_charges_e": {"Ru1": 0.94, "F2": -0.62, "F3": -0.6, "F4": -0.54}, "work_function_eV": {"clean": 5.3, "with_it": 6.18}, "d_band_centre_of_the_bonded_atoms_when_clean_eV": -1.46, "largest_move_of_a_slab_atom_Å": 0.14, "wavenumbers_cm-1": "58 73 110 139 168 195 201 329 353 382 467 607", "structure_Å": "Ru1 0.00 0.00 1.91; F2 0.01 -2.08 2.03; F3 -0.01 1.99 2.16; F4 0.01 -0.18 3.77; Ru(s) 1.47 -0.37 0.05; Ru(s) 0.00 2.08 0.06; Ru(s) -1.47 -0.37 0.05; Ru(s) 0.00 -2.67 0.02"}, "doubts": ["Some of these results are doubtful; see the notes after them."], "notes_on_the_results": {"doubts": ["In DFT 1 of its 2 starts didn't stay whole, and the lowest of those became RuF2* + F*, so this minimum may be a high and short-lived one, whose energy is no guide to how strongly the face binds it."]}, "run_times": ["a search for a fragment's poses with the learned potential PET-MAD (68 atoms): 388 s on 16 vCPUs (AMD EPYC).", "relaxations with a learned potential, and not DFT (68 atoms): 12 s on one shared H100.", "rev-vdW-DF2 relaxation of a slab, 3 runs (64 to 68 atoms): 29 to 225 s each on 16 vCPUs (AMD EPYC).", "rev-vdW-DF2 single point on a slab, with a search for lower electronic states, 3 runs (64 to 68 atoms): 16 to 413 s each on 16 vCPUs (AMD EPYC).", "r²SCAN+rVV10 single point on a slab, with a search for lower electronic states, 2 runs (64 to 68 atoms): 130 to 237 s each on 16 vCPUs (AMD EPYC).", "optB88-vdW single point on a slab, with a search for lower electronic states, 2 runs (64 to 68 atoms): 32 to 56 s each on 16 vCPUs (AMD EPYC).", "RPBE single point on a slab, with a search for lower electronic states, 2 runs (64 to 68 atoms): 24 to 57 s each on 16 vCPUs (AMD EPYC).", "rev-vdW-DF2 force constants of an adsorbate by finite differences in the DFT code (68 atoms): 384 s on 16 vCPUs (AMD EPYC)."]}